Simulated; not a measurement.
{"film": "amorphous Sc₂O₃", "guest": "K", "method": "Plane-wave PAW DFT in our DFT code, at Γ, in fixed periodic cells with one added atom of the guest. Many starts were proposed by a learned potential, and r²SCAN found every structure here, with a cutoff of 330 eV, coarse grids and a held total spin. Energies are single points at those structures, with a free spin and the program's search for lower electronic states, in r²SCAN, r²SCAN+rVV10 and PBEsol at 570 eV, and in HSE06 and DD-PBE0 at 510 eV. (The cutoffs are smooth, and the program's warnings quote their upper ends, 10% higher.) Another method may prefer another site, spin or path than r²SCAN's. DD-PBE0 is PBE0 with 1/ε∞ of exact exchange, here 0.23. A full shell with a wide gap was tested for a magnetic state only in r²SCAN. There is no spin–orbit coupling, and no thermal or zero-point term. A cell's highest filled and lowest empty Kohn–Sham levels are given where they lie at the guest, shifted for its images, which can put them outside the gap.", "cells": "The film is modelled by 6 periodic cells, with no surface, which were chosen from 11 for a low energy and a wide gap. First the learned potential PET-MAD-S 1.6 quenched them from the melt at a median rate of about 300 K/ps, with springs to keep hot anions from pairing. r²SCAN, in an earlier build of our DFT code, then aged each by keeping whichever of over 100 local disturbances lowered it, and r²SCAN+rVV10 relaxed it to zero stress. This record uses 2 of them.", "check_against_measurements": "We found no measured energy of solution or charge level to check these against. Ten ions' bonds in silica, two silicate glasses and As₂Se₃ were a mean of 3.7% from those in X-ray absorption, and mostly too long, which missed our mark of 3%. The measured ions have compensating charges nearby, which these lack, and six are in a glass of another composition.", "known_errors": "Cells scatter by a median 0.14 eV, and in 10 trials another seed's first search moved the stablest energy by a mean of 0.15 eV (each about 6% of a typical one), and at worst by 0.65 eV. In cells four times as large, 9 energies at charge +1 moved by a mean of 0.02 eV (about 1%), 16 at +2 by 0.10 eV (2%), and 10 at higher charges by 0.25 eV (5%), and at worst by 0.53 eV. About a tenth of charged sites have a potential that is centred away from the guest, and can be further off. VASP's r²SCAN, at the same structures, differed from 21 energies of solution by a mean of 0.04 eV (1.5%). A search twice as hard found a site over 0.1 eV lower for 16 of 81 charges, and ended that much higher for 3. Real films have rarer and deeper sites, and other defects, than a few small cells do, and their density may differ.", "film_alone": {"atoms_in_a_cell": {"O": 63, "Sc": 42}, "density_g_per_cm3": 3.88, "r²SCAN_permittivity_at_Γ_as_a_median_of_three_cells": {"static": 20.17, "optical": 4.29}, "gap_at_Γ_eV": {"r²SCAN": 4.35, "r²SCAN+rVV10": 4.34, "PBEsol": 3.83, "HSE06": 5.58, "DD-PBE0": 6.14}}, "definitions": "An energy of solution is that of moving one atom from its own crystal (bcc K, relaxed in each semilocal method on a dense mesh), or from the vacuum, to the lowest site found in a cell. Any electrons go to or from the middle of that method's gap. A real contact sets another Fermi level, and each eV higher adds the charge × 1 eV, so a negative energy needn't mean that the metal dissolves. A charge is the whole cell's, and needn't be the guest's oxidation state. Its images are corrected by Kumagai and Oba's scheme. Charges from 0 to +1 were tried. A learned potential relaxed over 100 starts in a cell, in its voids and its bonds, and at each charge r²SCAN relaxed the lowest few and some others. The guest replaces no atom, so a slow reaction with the film could end lower. A charge has values only if r²SCAN leaves no loose electron, hole or spin in the film in at least half of the cells, though the film's own bonds may take up or give a pair of electrons. A level under 0 or over the gap lies in a band. Two of the film's atoms count as bonded up to 0.33 Å over their covalent radii's sum, unless both are Si, Ge, B or P and they share two or more N, O or C neighbours. A bond is listed as broken or made only if their distance also changes by over 0.5 Å, and a metal's contacts with metals, Si or Ge aren't listed.", "stablest_charge_at_mid-gap": {"r²SCAN": "+1", "r²SCAN+rVV10": "+1", "PBEsol": "+1", "HSE06": "+1", "DD-PBE0": "+1"}, "references'_moments_μB": {"the_free_atom": 1.0}, "methods_agree_on": {"the_sign_from_its_crystal": true, "the_sign_from_the_free_atom": true}, "by_charge": {"+1": {"mean_from_its_crystal_eV": {"r²SCAN+rVV10": -0.96, "PBEsol": -0.91}, "mean_from_the_free_atom_eV": {"r²SCAN+rVV10": -1.88, "PBEsol": -1.84, "HSE06": -1.46, "DD-PBE0": -1.44}, "r²SCAN_lowest_sites": {"cell 1": {"from_its_crystal_eV": -1.1, "charge_correction_in_that_eV": 0.07, "film's_bonds_changed": {"broken": {"Sc–O": 26}, "made": {"Sc–O": 25}}, "neighbours_Å": "O 2.52, O 2.54, O 2.58, O 2.60, O 2.88, Sc 2.98, O 3.01, O 3.13", "guest's_Bader_charge_e": 0.8, "cell's_moment_μB": 0}, "cell 2": {"charge_correction_in_that_eV": 0.13, "film's_bonds_changed": {"broken": {"Sc–O": 3}, "made": {"Sc–O": 1}}, "neighbours_Å": "O 2.35, O 2.46, O 2.46, O 2.65, O 2.67, O 2.85, O 3.10, O 3.22", "guest's_Bader_charge_e": 0.79, "cell's_moment_μB": 0}}}}, "charges_with_no_value": {"0": "In r²SCAN an electron lies in the film, away from the guest, in most or all of the cells."}, "run_times": ["the guest's starting places, by geometry alone, 2 runs: 10 to 25 s each on 4 vCPUs (Intel Xeon).", "relaxations with a learned potential, and not DFT, 8 runs (106 atoms): 8 to 24 s each on one shared H100.", "relaxations at each charge, in r²SCAN at the searches' cutoff, in our DFT code, 2 runs (106 atoms): 410 to 456 s each on 8 vCPUs (AMD EPYC).", "single points in r²SCAN, then r²SCAN+rVV10, then PBEsol, with the search for lower states, in our DFT code, 4 runs (105 to 106 atoms): 90 to 116 s each on 8 vCPUs (AMD EPYC, AMD EPYC 9755).", "single points in HSE06, then DD-PBE0, with the search for lower states, in our DFT code, 2 runs (105 atoms): 17 to 23 s each on one H200.", "relaxations at each charge, in r²SCAN at the searches' cutoff, in our DFT code: 2 s on 4 vCPUs (AMD EPYC 9755).", "single points in HSE06, then DD-PBE0, with the search for lower states, in our DFT code, 2 runs (106 atoms): 15 to 17 s each on one H100.", "relaxations of the film with the guest taken out, in r²SCAN at the searches' cutoff, in our DFT code, 2 runs (105 atoms): 36 to 76 s each on 4 vCPUs (AMD EPYC 9755).", "single points in r²SCAN, with the search for lower states, in our DFT code, 2 runs (105 atoms): 71 to 77 s each on 8 vCPUs (AMD EPYC 9755).", "the free atom in r²SCAN, in our DFT code (1 atoms): 40 s on 8 vCPUs (AMD EPYC).", "the free atom in r²SCAN+rVV10, in our DFT code (1 atoms): 37 s on 8 vCPUs (AMD EPYC).", "the free atom in PBEsol, in our DFT code (1 atoms): 19 s on 8 vCPUs (AMD EPYC).", "the free atom in HSE06, in our DFT code (1 atoms): 25 s on 8 vCPUs (AMD EPYC).", "the free atom in DD-PBE0, in our DFT code (1 atoms): 42 s on 8 vCPUs (AMD EPYC).", "the guest's own crystal, relaxed in r²SCAN, in our DFT code (1 atoms): 12 s on 8 vCPUs (AMD EPYC).", "the guest's own crystal, relaxed in r²SCAN+rVV10, in our DFT code (1 atoms): 15 s on 8 vCPUs (AMD EPYC).", "the guest's own crystal, relaxed in PBEsol, in our DFT code (1 atoms): 11 s on 8 vCPUs (AMD EPYC)."]}